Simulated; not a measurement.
{"series": "Capture at the (-1/-2) level of Cl_C in 4H-SiC, alone and with a neighbouring defect", "what_changes": "the neighbour", "about": "These values are gathered from the members' own records, and the series may have further members that aren't given here. A pair of members is compared in the methods that have both. The methods disagree on it if two put it in opposite orders, each by more than any stated margin, and it's otherwise too close to tell if one is within that margin. Signs are counted likewise. A percentage is null where the mean size is within the margin. Agreement between methods doesn't show that they're right.", "quantities": [{"quantity": "the level above the valence band, in eV", "methods_and_checks": ["DFT, in supercells of 120 to 224 sites, with the screened hybrid HSE06, r²SCAN with 1/ε∞ of exact exchange (DD-r²SCAN), the middle-range hybrid HISS and plain r²SCAN. Each has its own band edges and its own curves, along the line between the two charges' minima. A small v is a vacancy. HSE06's levels passed their lab check, missing 55 measured ones, mostly in Si, Ge and GaN, by 0.13 eV on average (10% of the gap), while HISS's and r²SCAN's failed it. HSE06's differences within a host missed by 0.14 eV, nearly their own mean size, its only three in oxides were about 0.4 eV too shallow, and no gate oxide or silicon nitride was checked."], "members": [{"member": "B_C–Cl_C", "note": "It lies on the hexagonal site of C and the quasi-cubic site of C. Its own record has further notes. It's outside the gap in r²SCAN.", "HSE06": 3.1, "DD-r²SCAN": 3.28, "HISS": 3.51, "r²SCAN": 2.68}, {"member": "Al_Si–Cl_C", "note": "It lies on the hexagonal site of C and the quasi-cubic site of Si. Its own record has further notes. It's outside the gap in r²SCAN.", "HSE06": 3.11, "DD-r²SCAN": 3.29, "HISS": 3.51, "r²SCAN": 2.7}, {"member": "Cl_C–Sc_Si", "note": "It lies on the hexagonal site of C and the quasi-cubic site of Si. Its own record has further notes. It's outside the gap in r²SCAN.", "HSE06": 3.02, "DD-r²SCAN": 3.21, "HISS": 3.42, "r²SCAN": 2.62}, {"member": "Cl_C–Ga_Si", "note": "It lies on the hexagonal site of C and the quasi-cubic site of Si. It's outside the gap in r²SCAN.", "HSE06": 3.12, "DD-r²SCAN": 3.3, "HISS": 3.52, "r²SCAN": 2.71}], "agreement": {"margin": 0.03, "all methods": {"on_each_member's_sign": {"agree": 4, "disagree": 0}, "on_each_pair's_order": {"agree": 3, "disagree": 0, "too_close_to_tell": 3}}, "DD-r²SCAN against HSE06": {"on_each_member's_sign": {"agree": 4, "disagree": 0}, "on_each_pair's_order": {"agree": 3, "disagree": 0, "too_close_to_tell": 3}, "mean_difference": 0.182, "mean_absolute_difference_as_percent_of_the_mean_size": 5.9, "mean_absolute_difference_in_changes_between_members_as_percent_of_their_mean_size": 9.7}, "HISS against HSE06": {"on_each_member's_sign": {"agree": 4, "disagree": 0}, "on_each_pair's_order": {"agree": 3, "disagree": 0, "too_close_to_tell": 3}, "mean_difference": 0.402, "mean_absolute_difference_as_percent_of_the_mean_size": 13.0, "mean_absolute_difference_in_changes_between_members_as_percent_of_their_mean_size": 9.7}, "r²SCAN against HSE06": {"on_each_member's_sign": {"agree": 4, "disagree": 0}, "on_each_pair's_order": {"agree": 3, "disagree": 0, "too_close_to_tell": 3}, "mean_difference": -0.41, "mean_absolute_difference_as_percent_of_the_mean_size": 13.3, "mean_absolute_difference_in_changes_between_members_as_percent_of_their_mean_size": 19.4}}}, {"quantity": "the mean of the two charges' relaxation energies, in eV", "methods_and_checks": ["DFT, in supercells of 120 to 224 sites, with the screened hybrid HSE06, r²SCAN with 1/ε∞ of exact exchange (DD-r²SCAN), the middle-range hybrid HISS and plain r²SCAN. Each has its own band edges and its own curves, along the line between the two charges' minima. A small v is a vacancy. These missed their lab check: 20 in HSE06, mostly in GaN, were too large by 0.17 eV on average (53% of their mean), as an offset and not a factor, though changes within a host were good to 28%."], "members": [{"member": "B_C–Cl_C", "note": "It lies on the hexagonal site of C and the quasi-cubic site of C. Its own record has further notes.", "HSE06": 0.44, "DD-r²SCAN": 0.49, "HISS": 0.54, "r²SCAN": 0.4}, {"member": "Al_Si–Cl_C", "note": "It lies on the hexagonal site of C and the quasi-cubic site of Si. Its own record has further notes.", "HSE06": 0.5, "DD-r²SCAN": 0.54, "HISS": 0.59, "r²SCAN": 0.46}, {"member": "Cl_C–Sc_Si", "note": "It lies on the hexagonal site of C and the quasi-cubic site of Si. Its own record has further notes.", "HSE06": 0.52, "DD-r²SCAN": 0.56, "HISS": 0.6, "r²SCAN": 0.46}, {"member": "Cl_C–Ga_Si", "note": "It lies on the hexagonal site of C and the quasi-cubic site of Si.", "HSE06": 0.47, "DD-r²SCAN": 0.52, "HISS": 0.57, "r²SCAN": 0.43}], "agreement": {"margin": 0.03, "all methods": {"on_each_member's_sign": {"agree": 4, "disagree": 0}, "on_each_pair's_order": {"agree": 2, "disagree": 0, "too_close_to_tell": 4}}, "DD-r²SCAN against HSE06": {"on_each_member's_sign": {"agree": 4, "disagree": 0}, "on_each_pair's_order": {"agree": 3, "disagree": 0, "too_close_to_tell": 3}, "mean_difference": 0.045, "mean_absolute_difference_as_percent_of_the_mean_size": 9.3, "mean_absolute_difference_in_changes_between_members_as_percent_of_their_mean_size": 14.8}, "HISS against HSE06": {"on_each_member's_sign": {"agree": 4, "disagree": 0}, "on_each_pair's_order": {"agree": 2, "disagree": 0, "too_close_to_tell": 4}, "mean_difference": 0.0925, "mean_absolute_difference_as_percent_of_the_mean_size": 19.2, "mean_absolute_difference_in_changes_between_members_as_percent_of_their_mean_size": 25.9}, "r²SCAN against HSE06": {"on_each_member's_sign": {"agree": 4, "disagree": 0}, "on_each_pair's_order": {"agree": 2, "disagree": 0, "too_close_to_tell": 4}, "mean_difference": -0.045, "mean_absolute_difference_as_percent_of_the_mean_size": 9.3, "mean_absolute_difference_in_changes_between_members_as_percent_of_their_mean_size": 22.2}}}, {"quantity": "the classical barrier to capturing an electron, in eV, where the level is in the gap and the curves give one under 2.5", "methods_and_checks": ["DFT, in supercells of 120 to 224 sites, with the screened hybrid HSE06, r²SCAN with 1/ε∞ of exact exchange (DD-r²SCAN), the middle-range hybrid HISS and plain r²SCAN. Each has its own band edges and its own curves, along the line between the two charges' minima. A small v is a vacancy. These missed their lab check: half of 16 in HSE06 were 0.12 to 2.3 eV where the measured activation energy is under 0.09, so a high one doesn't show that the real capture is slow."], "members": [{"member": "B_C–Cl_C", "note": "It lies on the hexagonal site of C and the quasi-cubic site of C. Its own record has further notes.", "HSE06": 0.09, "DD-r²SCAN": 0.03, "HISS": 0.06}, {"member": "Al_Si–Cl_C", "note": "It lies on the hexagonal site of C and the quasi-cubic site of Si. Its own record has further notes.", "DD-r²SCAN": 0.05, "HISS": 0.07}, {"member": "Cl_C–Sc_Si", "note": "It lies on the hexagonal site of C and the quasi-cubic site of Si. Its own record has further notes.", "HSE06": 0.08, "DD-r²SCAN": 0.03, "HISS": 0.04}, {"member": "Cl_C–Ga_Si", "note": "It lies on the hexagonal site of C and the quasi-cubic site of Si.", "DD-r²SCAN": 0.04, "HISS": 0.07}]}]}